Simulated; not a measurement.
{"formula": "Cu3NbTe3Se", "space_group": "R3m", "property": "electronic permittivity and Born charges", "method": {"name": "HSE06 perturbation theory, with the ions held, on the structure from r²SCAN+rVV10", "program": "dft", "known_error": "In our tests of HSE06 on 19 crystals without moments, the electronic permittivity was typically 2% from the measured one, and at worst 35% too low."}, "notes": ["The indices and the reflectance, at normal incidence, hold well below the gap and above the vibrations, and the polarisability is by Clausius and Mossotti's relation. A single permittivity is a mean over directions, and the single index and the reflectance follow from the mean electronic permittivity. The principal indices are listed lowest first, and the birefringence is their spread.", "Tensors have x along a and y in the plane of a and b, and a Born tensor is that of the atom at its site's listed position, with a row for each direction of the field.", "The structure's stability wasn't tested in HSE06.", "The values leave out spin–orbit coupling.", "The remaining notes are on the crystal's structure and ground state.", "r²SCAN+rVV10 puts Cu's and Ag's filled d levels too high, so such a compound's gap is typically 0.6 to 1.1 eV too narrow, and can close."], "caution": "Some of these results are doubtful; see the notes after them.", "values": {"electronic_permittivity": 7.94, "refractive_index": 2.82, "principal_refractive_indices": [2.742, 2.854, 2.854], "birefringence": 0.112, "reflectance_below_the_gap": 0.227, "electronic_polarisability_Å3_per_formula_unit": 33.1, "electronic_permittivity_tensor": [[8.15, 0, 0], [0, 8.15, 0], [0, 0, 7.52]], "born_charges_e": [{"site": "Cu", "mean": 0.2, "tensor": [[0.2, -0.01, 0.01], [-0.01, 0.19, -0.01], [-0.02, 0.01, 0.22]]}, {"site": "Nb", "mean": 1.5, "tensor": [[1.5, 0, 0], [0, 1.5, 0], [0, 0, 1.49]]}, {"site": "Te", "mean": -0.45, "tensor": [[-1.04, 0.69, -0.5], [0.69, -0.24, 0.29], [-0.43, 0.25, -0.06]]}, {"site": "Se", "mean": -0.76, "tensor": [[-0.16, 0, 0], [0, -0.16, 0], [0, 0, -1.96]]}]}, "structure": {"cell": {"a": 8.211, "c": 10.215}, "sites": [["Cu", "9b", 0.1641, 0.8359, 0], ["Nb", "3a", 0, 0, 0.1675], ["Te", "9b", 0.1757, 0.8243, 0.2538], ["Se", "3a", 0, 0, 0.9278]], "relaxed_in": "r²SCAN+rVV10", "starting_structure": "a calculated one from the Open Quantum Materials Database"}, "ground_state": {"method": "r²SCAN+rVV10", "program": "dft", "energy_above_hull_meV_per_atom": 2, "magnetic_order": "none"}, "notes_on_the_results": {"notes": ["The DFT code puts the error of ε∞ from its k-points at 0.097, or 1.2% of its mean, which is within the 5% that we allow.", "Where the gap without exact exchange is narrow or closed, as it is here, HSE06's electronic permittivity can be far off."]}, "run_times": {"this_property": ["HSE06 single point (8 atoms, 3×3×3 k-mesh): 13 s on 16 vCPUs (AMD EPYC).", "HSE06 DFPT permittivity and Born charges with their ground state (8 atoms, 3×3×3 k-mesh, 8×8×8 k-mesh for the field's response in a reduced basis, 2×2×2 k-mesh for the exact exchange in that response): 13 min on 32 vCPUs (AMD EPYC).", "Together these used 7.2 vCPU-hours."]}}